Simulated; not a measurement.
{"formula": "Y4Ga2C", "space_group": "I4/mmm", "property": "Bader charges", "method": {"name": "r²SCAN, with Bader's analysis of the density", "program": "our DFT code", "known_error": "In our tests on over 100 crystals, our DFT code's and VASP's mean charges of an element differed by 0.01 e in the median, and by about 0.3 e at most, in perchlorates, where our DFT code's match a calculation with all the electrons."}, "notes": ["A Bader charge is not an oxidation state: in a salt it's usually smaller, and in an alloy it also counts how the atoms share the space.", "Our own script averages the atoms' charges, and gives any maximum of the density on a bond between two like atoms of a non-metal or metalloid to those atoms.", "Electrons between the atoms, as in an electride, count as an atom's unless the density has a maximum there."], "caution": "The crystal's structure or ground state is in some doubt; see the notes after the results.", "values": {"mean_charges_e": {"Y": 1.59, "Ga": -2.03, "C": -2.28}, "mean_basin_volumes_Å3": {"Y": 17.9, "Ga": 39.5, "C": 18.2}}, "structure": {"cell": {"a": 4.885, "c": 14.126}, "sites": [["Y", "4c", 0, 0.5, 0], ["Y", "4e", 0, 0, 0.1728], ["Ga", "4e", 0, 0, 0.377], ["C", "2a", 0, 0, 0]], "relaxed_in": "r²SCAN", "starting_structure": "a calculated one from the Alexandria database"}, "ground_state": {"method": "r²SCAN", "program": "our DFT code", "energy_above_hull_meV_per_atom": 102, "magnetic_order": "none"}, "notes_on_the_results": {"notes": ["The remaining notes are on the crystal's structure and ground state.", "The ground state's bands, in r²SCAN, touch or overlap only slightly, and that functional can close a real gap."]}, "run_times": {"this_property": ["Our DFT code, r²SCAN single point with Bader charges (7 atoms, 512 k-points): 11 s on 4 vCPUs (AMD EPYC)."]}}